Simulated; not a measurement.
{"formula": "C9H16Cl2NO8Pr", "space_group": "P-1", "property": "band gap under pressure", "method": {"name": "r²SCAN+rVV10, from cells of slightly less and more volume with the shape and atoms relaxed, at 0 K", "program": "our DFT code", "known_error": "In our tests of r²SCAN on nine mostly stiff crystals without moments, the gap's dE/d ln V was on average 1.0 eV from the measured one and its dE/dP 7 meV per GPa, though a soft crystal's error per GPa can be many times that; none of those tests used our PAW files with 4f in the core."}, "notes": ["Its molecules, chains or layers are only weakly bound to one another, so the modulus, and any slope per GPa, is rough.", "With 4f held in the core, the band edges are those of the other electrons, and the real crystal may have a 4f level between them.", "The remaining notes are on the crystal's structure and ground state.", "Pr is calculated as trivalent, with its 4f electrons held in the core, so their moment and levels are left out. Its PAW file is pslibrary's, regenerated with an added f projector that was set by agreement with VASP.", "Pr's filled 4f level can really lie above the anions' bands, and narrow the gap greatly.", "The gap in r²SCAN+rVV10 is usually too narrow, unless a real 4f level lies inside it."], "caution": "Some of these results are doubtful; see the notes after them.", "structure": {"cell": {"a": 7.085, "b": 9.849, "c": 12.046, "alpha": 98.24, "beta": 104, "gamma": 110.04}, "sites": [["N", "2i", 0.1924, 0.4025, 0.298], ["H", "2i", 0.0485, 0.7844, 0.1252], ["H", "2i", 0.1507, 0.2198, 0.3715], ["H", "2i", 0.1376, 0.1249, 0.6584], ["H", "2i", 0.1597, 0.8639, 0.26], ["H", "2i", 0.1906, 0.3902, 0.125], ["H", "2i", 0.2124, 0.3687, 0.5719], ["H", "2i", 0.2134, 0.1198, 0.2158], ["H", "2i", 0.2329, 0.5907, 0.2335], ["H", "2i", 0.2556, 0.2851, 0.7426], ["H", "2i", 0.2865, 0.6404, 0.602], ["H", "2i", 0.303, 0.7549, 0.4297], ["H", "2i", 0.3197, 0.5674, -0.0067], ["H", "2i", 0.3194, 0.9592, 0.5992], ["H", "2i", 0.4419, 0.2829, 0.2406], ["H", "2i", 0.4926, 0.5664, 0.1028], ["H", "2i", 0.4608, 0.0431, 0.3603], ["Pr", "2i", 0.4816, 0.1094, 0.8694], ["C", "2i", 0.0874, 0.7897, 0.8744], ["C", "2i", 0.1497, 0.3118, 0.1787], ["C", "2i", 0.1848, 0.3379, 0.3894], ["C", "2i", 0.2195, 0.422, 0.4996], ["C", "2i", 0.2331, 0.5491, 0.3119], ["C", "2i", 0.2627, 0.5736, 0.5161], ["C", "2i", 0.2802, 0.2173, 0.1827], ["C", "2i", 0.2712, 0.6376, 0.4211], ["C", "2i", 0.3027, 0.1645, 0.0646], ["O", "2i", 0.156, 0.8887, 0.8225], ["O", "2i", 0.1844, 0.7667, 0.966], ["O", "2i", 0.1829, 0.8229, 0.188], ["O", "2i", 0.2317, 0.2018, 0.9738], ["O", "2i", 0.2747, 0.1925, 0.7152], ["O", "2i", 0.3861, 0.6085, 0.079], ["O", "2i", 0.4095, 0.083, 0.0638], ["O", "2i", 0.4166, 0.9478, 0.6669], ["Cl", "2i", 0.1974, 0.9955, 0.4268], ["Cl", "2i", 0.2607, 0.491, 0.8056]], "relaxed_in": "r²SCAN+rVV10", "starting_structure": "a measured one from the Crystallography Open Database"}, "values": {"gap_slope_with_pressure_meV_per_GPa": 35.5, "gap_slope_with_log_volume_eV": -0.78, "least_direct_gap_slope_with_log_volume_eV": -0.68, "hydrostatic_bulk_modulus_GPa": 21.9}, "ground_state": {"method": "r²SCAN+rVV10", "program": "our DFT code", "energy_above_hull_meV_per_atom": 125, "band_gap_eV": 3.38, "magnetic_order_without_4f_moments": "none"}, "notes_on_the_results": {"notes": ["With 2% less and more volume (steps of 0.02 in ln V), and the shape and atoms relaxed, the pressure changes by +0.48 and −0.40 GPa, which is a bulk modulus of 21.9 GPa. Each 1% of volume changes a by 0.35%, b by 0.40% and c by 0.21%, and the angles too.", "The r²SCAN+rVV10 gap changes by +15 meV when squeezed and by −17 meV when stretched, so dE/d ln V is −0.78 eV and dE/dP is 35.5 meV per GPa.", "The least direct gap changes by +15 meV when squeezed and by −12 meV when stretched, so its dE/d ln V is −0.68 eV and its dE/dP is 30.8 meV per GPa.", "A slope of under 1 eV in the volume is within the method's error, so even its sign is unsure."]}, "run_times": {"this_property": ["Our DFT code, r²SCAN+rVV10 relaxation in a fixed cell, 11 runs (74 atoms, 64 k-points): from 39 s (1 step) to 3.6 min (10 steps) on 16 vCPUs (AMD EPYC), summing to 23 min.", "Our DFT code, r²SCAN+rVV10 single point with band energies, 3 runs (74 atoms, 18 k-points): from 14 s (bands at 29 k-points) to 22 s (bands at 28 k-points) on 16 vCPUs (AMD EPYC), summing to 58 s.", "Together these used 6.3 vCPU-hours."]}}